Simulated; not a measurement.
{"reaction": "[Mn(C₃H₄N₂)(H₂O)₅]²⁺ + C₃H₄N₂ ⇌ [Mn(C₃H₄N₂)₂(H₂O)₄]²⁺ + H₂O", "what": "Binding of C₃H₄N₂, to give Mn(II) with 2 × pyrazole, at a net charge of +2", "ligand": {"name": "pyrazole", "as_a_neutral_molecule": "C₃H₄N₂", "SMILES_without_its_movable_protons,_and_with_its_donors_numbered": "c1cc[n-:1][n:2]1"}, "about": "An equilibrium in water at 25 °C and infinite dilution, of the sort that decides what wet etches, cleans and polishes dissolve and keep in solution. A complex here has one central atom, and is given in its lowest form found, with whatever number of bound waters that has. Ions and ligands are crossed to fill series, so many of these species would really precipitate, polymerise or react further, or form too slowly to be seen, and none of that is considered.", "series": ["Binding of C₃H₄N₂, to give M(II) with 2 × pyrazole, at a net charge of +2", "Binding of L, with a charge of 0, to give Mn(II) with 2 × L, at a net charge of +2", "Binding of C₃H₄N₂, to give Mn(II) with n × pyrazole, at a net charge of +2"], "method": {"solvent": "There are two models of the water, both inside a continuum. The fuller one gives each solute 12 explicit outer waters, beyond any that are bound to its centre. The other has no outer waters. The continuum has no hydrogen bonds, and hydrates small or highly charged ions too weakly, so without outer waters a reaction that neutralises charge is often too favourable by many powers of ten.", "structures": "The learned potential OrbMol-v2, with a cheap continuum and corrections from DFT, searched the number of bound waters, the donors, the protons' places, the shape and the conformation. The lowest forms were then relaxed in B3LYP-D4 by PySCF, in C-PCM water with SMD's radii, with def2-SVP on H to F, def2-TZVP on heavier atoms (less the main groups' f functions), and diffuse functions on N, chalcogens and halogens. They were ranked by their free energy in ωB97M-V, the main method, less 8 kJ/mol for each bound water, which is our estimate of its gain from outer waters. The lowest was given outer waters, as were any close second and any likely form with one or two more bound waters, which may last only among outer ones. The lowest of those was then taken, by that method and the potential's vibrations, or by DFT's own where those were in doubt. It's used in every method. The model with no outer waters uses the form from which that cluster was begun, which needn't be its own lowest. Except under its clusters, a species is described below as it is with no outer waters.", "outer_waters": "The learned potential searched about 250 arrangements of the outer waters on that form, and B3LYP-D4 relaxed the whole of the likeliest cluster in which the solute keeps its protons and ligands. Its vibrations are from one-sided differences of DFT's forces, less the potential's estimate of their anharmonic error. A solute X has the chemical potential of X(H₂O)₁₂, less that of (H₂O)₁₂ at a twelfth of the liquid's concentration. One minimum so stands for the liquid's many arrangements. Bound waters may come off as it relaxes, which leaves more than 12 outer ones, and those further ones are subtracted at water's own chemical potential. The solute's conformation isn't searched again among the waters, so it may keep an inner hydrogen bond that they would really open. A free ligand, or an ion with only water's ligands, usually has the mean of two or three independent searches. Any CCSD(T) value with outer waters is ωB97M-V's, plus what CCSD(T) changes in the reaction without them, in which each proton is for this counted as H₃O⁺ less H₂O. There is none if a species has another form among the waters.", "free_energies": "All methods share the terms for nuclear motion: a rigid rotor with B3LYP-D4's unscaled harmonic vibrations, from differences of its forces, with Grimme's free-rotor entropy for modes under about 100 cm⁻¹. Small imaginary wavenumbers, which waters' nearly free turns often give, count as real. The terms include the spin's multiplicity and the symmetry number, which for a complex and its clusters is that of its donors on the nearest ideal polyhedron, halved if it's chiral and its ligand isn't. A linear complex has the whole molecule's, if that is larger. Other forms, conformers and orbital degeneracy aren't counted. Solutes are at 1 mol/L, and water is the pure liquid.", "energies": "Final energies are single points by PySCF, in the def2-TZVPD basis with density fitting, in SMD's continuum of water at 25 °C, with SMD18's radii for Br and I and at least 2 Å for each metal. Elements past Kr have def2's scalar-relativistic core potentials, and there is no other relativity, no spin–orbit coupling and no counterpoise correction. The second continuum is C-PCM, with 1.2 times the van der Waals radii (1.32 Å for H, and at least 2.4 Å for metals) and no surface tensions. The values in a vacuum are on the same structures. There most ions with two or more negative charges don't bind their last electrons, which only the basis holds in. Open shells are unrestricted. Several fillings of the centre's open shell were tried where its levels lie close.", "water": "With outer waters, a water molecule's chemical potential is the step from (H₂O)₁₂ to (H₂O)₁₃, by the means of about 16 searches of each. Without them, it's that of one molecule in the continuum, at 55.34 mol/L.", "properties": "Charges, spins and Wiberg's bond orders are of ωB97M-V's orbitals in SMD, in intrinsic atomic orbitals that are built on the free atoms' Hartree–Fock orbitals. The frontier levels are that calculation's too, where the lowest empty one is often a diffuse state, and the dipole is about the centre of mass.", "tests": "Of 464 species that were searched again with twice the starts, 13 came out over 14 kJ/mol lower with outer waters, which is 2.5 powers of ten in a constant, and 13 as much higher. The largest fall was 25 kJ/mol. Of 925 searches of outer waters on ions that had several, 1 ended over 25 kJ/mol above their middle one, or the lower of two. Such a stray is left out, but wouldn't be noticed in a complex with a ligand, which nearly always has only one. In 189 reactions with no outer waters, ωB97M-V/def2-QZVPPD was 2.9 kJ/mol from the main method on average (4.2% of their free energies' mean size). In 189 reactions with no outer waters, ωB97M-V by Psi4 was 0.9 kJ/mol from the main method on average (1.3% of their free energies' mean size).", "runs": "The runs below include those on rival forms, whose warnings needn't apply to the forms that are used."}, "results": [{"model": "with 12 outer waters", "equation": "[Mn(C₃H₄N₂)(H₂O)₅]²⁺ + C₃H₄N₂ ⇌ [Mn(C₃H₄N₂)₂(H₂O)₄]²⁺ + H₂O", "known_error": "Against 553 binding constants that were measured, or follow from measured constants, ωB97M-V's values with 12 outer waters were 2.5 powers of ten off on average (50% of their mean size), with a mean error of +1.8. The other methods' average misses were: PBE0-D3(BJ) 3.3, r²SCAN-D4 2.9, CCSD(T) 2.5 (on 131). Between like-charged cases that differ only in the ion or the ligand, the 2741 changes were off by 67% of their measured mean size, and 92% of the 1754 of a power of ten or more had the right sign. Within one oxidation state, the 2708 changes were off by 67% of their measured mean size, and 92% of the 1736 of a power of ten or more had the right sign. The check of ωB97M-V, whose marks were 2 powers of ten, 50% and 85%, was missed. For the 270 with a ligand that we class, like this one, as binding by one donor, the mean error was +0.3, with a standard deviation of 1.9. For the 78 with this case's charges, the mean error was +2.4, with a standard deviation of 1.8. For the 22 with this ion, the mean error was +1.9, with a standard deviation of 3.3. Too few have this ligand to give an error for those.", "scatter": "Independent searches of one solute's outer waters scatter by about 6 kJ/mol, which here is a standard deviation of about 1.5 in the value.", "log₁₀ K of binding": {"ωB97M-V": 0.3, "PBE0-D3(BJ)": -0.9, "r²SCAN-D4": -0.6}, "agreement": "The 3 methods differ in sign, and span 1.2. They share the structures and the model of the water, whose errors aren't in that spread."}, {"model": "with no outer waters", "equation": "[Mn(C₃H₄N₂)(H₂O)₅]²⁺ + C₃H₄N₂ ⇌ [Mn(C₃H₄N₂)₂(H₂O)₅]²⁺", "known_error": "Against 553 binding constants that were measured, or follow from measured constants, ωB97M-V's values with no outer waters were 9.3 powers of ten off on average (185% of their mean size), with a mean error of +9.3. The other methods' average misses were: PBE0-D3(BJ) 10.0, r²SCAN-D4 10.1, LC-ωPBE-D3(BJ) 10.4, CCSD(T) 9.1 (on 188). Between like-charged cases that differ only in the ion or the ligand, the 2741 changes were off by 121% of their measured mean size, and 93% of the 1754 of a power of ten or more had the right sign. Within one oxidation state, the 2708 changes were off by 120% of their measured mean size, and 93% of the 1736 of a power of ten or more had the right sign. The check of ωB97M-V, whose marks were 2 powers of ten, 50% and 85%, was missed. For the 270 with a ligand that we class, like this one, as binding by one donor, the mean error was +6.9, with a standard deviation of 5.1. For the 78 with this case's charges, the mean error was +4.3, with a standard deviation of 3.5. For the 22 with this ion, the mean error was +7.7, with a standard deviation of 5.3. Too few have this ligand to give an error for those.", "log₁₀ K of binding": {"ωB97M-V": -3.0, "PBE0-D3(BJ)": -3.2, "r²SCAN-D4": -2.7, "LC-ωPBE-D3(BJ)": -3.2}, "agreement": "The 4 methods agree in sign, and span 0.5, or 17% of ωB97M-V's value. They share the structures and the model of the water, whose errors aren't in that spread.", "in_another_continuum": {"ωB97M-V in C-PCM": -2.4}}], "free_energy's_parts_kJ_per_mol": {"ωB97M-V energy in a vacuum": -125.9, "ωB97M-V SMD solvation": 86.0, "B3LYP-D4 nuclear motion, with spin and symmetry": 57.0, "total with no outer waters": 17.1, "ωB97M-V change to the model with outer waters": -18.7, "total with 12 outer waters": -1.5}, "species": [{"species": "[Mn(C₃H₄N₂)(H₂O)₅]²⁺", "spin": "sextet", "spins_tried": ["sextet"], "ωB97M-V_⟨S²⟩": 8.752, "coordination_number": 6, "shape": "octahedral", "opposite_each_other": ["H₂O and H₂O", "H₂O and H₂O", "H₂O and ring N of C₃H₄N₂"], "bonds_to_the_centre": [{"donor": "ring N of C₃H₄N₂", "B3LYP-D4_lengths_Å": [2.186], "ωB97M-V_bond_orders": [0.21]}, {"donor": "H₂O", "B3LYP-D4_lengths_Å": [2.218, 2.224, 2.224, 2.225, 2.248], "ωB97M-V_bond_orders": [0.15, 0.15, 0.15, 0.15, 0.14]}], "ωB97M-V_charges_e": {"Mn": 1.46, "C₃H₄N₂": 0.11, "H₂O, on average": 0.09}, "ωB97M-V_spin_on_the_centre": 4.8, "the_ligands'_movable_protons_are_on": {"ring N": 1}, "most_positive_proton": {"on": "O", "ωB97M-V_charge_e": 0.435, "B3LYP-D4_bond_length_Å": 0.971}, "ωB97M-V_levels_eV": {"highest filled": -9.6, "lowest empty": 0.362}, "ωB97M-V_dipole_D": 8.92, "ωB97M-V_SMD_solvation_energy_kJ_per_mol": -819.3, "B3LYP-D4_zero_point_energy_kJ_per_mol": 504.6, "symmetry_number": 4, "searched": {"relaxations by the learned potential": 528, "constitutions ranked by DFT": 22, "forms that DFT began to relax": 10}, "other_forms": [{"form": "[Mn(C₃H₄N₂)(H₂O)₆]²⁺", "spin": "sextet", "shape": "pentagonal bipyramidal", "donors": {"ring N of C₃H₄N₂": 1, "H₂O": 6}, "the_ligands'_movable_protons_are_on": {"ring N": 1}, "free_energy_above_it_with_no_outer_waters_kJ_per_mol": {"ωB97M-V": 23.8, "PBE0-D3(BJ)": 28.5, "r²SCAN-D4": 22.3, "LC-ωPBE-D3(BJ)": 30.8}}, {"form": "[Mn(C₃H₄N₂)(H₂O)₄]²⁺", "spin": "sextet", "shape": "trigonal bipyramidal", "donors": {"ring N of C₃H₄N₂": 1, "H₂O": 4}, "the_ligands'_movable_protons_are_on": {"ring N": 1}, "free_energy_above_it_with_no_outer_waters_kJ_per_mol": {"ωB97M-V": 18.9, "PBE0-D3(BJ)": 14.7, "r²SCAN-D4": 18.6, "LC-ωPBE-D3(BJ)": 13.5}}], "its_clusters_with_outer_waters": [{"hydrogen_bonds_given_to_the_outer_waters": 10, "hydrogen_bonds_taken_from_them": 3, "ωB97M-V_charge_on_them_e": 0.51, "B3LYP-D4_bonds_to_the_centre_Å": {"ring N of C₃H₄N₂": [2.199], "H₂O": [2.204, 2.212, 2.229, 2.267, 2.269]}, "ωB97M-V_chemical_potential_less_that_with_no_outer_waters_kJ_per_mol": -19.2}]}, {"species": "C₃H₄N₂", "spin": "singlet", "the_ligands'_movable_protons_are_on": {"ring N": 1}, "most_positive_proton": {"on": "N", "ωB97M-V_charge_e": 0.366, "B3LYP-D4_bond_length_Å": 1.018}, "ωB97M-V_most_negative_donor's_charge_e": -0.34, "ωB97M-V_levels_eV": {"highest filled": -9.419, "lowest empty": 1.356}, "ωB97M-V_dipole_D": 3.29, "ωB97M-V_SMD_solvation_energy_kJ_per_mol": -28.4, "B3LYP-D4_zero_point_energy_kJ_per_mol": 186.8, "symmetry_number": 1, "searched": {"relaxations by the learned potential": 132, "constitutions ranked by DFT": 1, "forms that DFT began to relax": 1}, "its_clusters_with_outer_waters": [{"hydrogen_bonds_given_to_the_outer_waters": 1, "hydrogen_bonds_taken_from_them": 2, "ωB97M-V_charge_on_them_e": -0.06, "ωB97M-V_chemical_potential_less_that_with_no_outer_waters_kJ_per_mol": 16.0}, {"hydrogen_bonds_given_to_the_outer_waters": 1, "hydrogen_bonds_taken_from_them": 2, "ωB97M-V_charge_on_them_e": -0.07, "ωB97M-V_chemical_potential_less_that_with_no_outer_waters_kJ_per_mol": 16.1}, {"hydrogen_bonds_given_to_the_outer_waters": 1, "hydrogen_bonds_taken_from_them": 2, "ωB97M-V_charge_on_them_e": -0.06, "ωB97M-V_chemical_potential_less_that_with_no_outer_waters_kJ_per_mol": 13.5}]}, {"species": "[Mn(C₃H₄N₂)₂(H₂O)₅]²⁺", "spin": "sextet", "spins_tried": ["sextet"], "ωB97M-V_⟨S²⟩": 8.752, "coordination_number": 7, "shape": "pentagonal bipyramidal", "opposite_each_other": ["ring N of C₃H₄N₂ and ring N of C₃H₄N₂"], "bonds_to_the_centre": [{"donor": "ring N of C₃H₄N₂", "B3LYP-D4_lengths_Å": [2.176, 2.177], "ωB97M-V_bond_orders": [0.21, 0.21]}, {"donor": "H₂O", "B3LYP-D4_lengths_Å": [2.308, 2.388, 2.391, 2.393, 2.394], "ωB97M-V_bond_orders": [0.12, 0.1, 0.1, 0.1, 0.1]}], "ωB97M-V_charges_e": {"Mn": 1.44, "C₃H₄N₂, on average": 0.11, "H₂O, on average": 0.07}, "ωB97M-V_spin_on_the_centre": 4.81, "the_ligands'_movable_protons_are_on": {"ring N": 2}, "most_positive_proton": {"on": "O", "ωB97M-V_charge_e": 0.426, "B3LYP-D4_bond_length_Å": 0.97}, "ωB97M-V_levels_eV": {"highest filled": -9.321, "lowest empty": 0.482}, "ωB97M-V_dipole_D": 2.38, "ωB97M-V_SMD_solvation_energy_kJ_per_mol": -761.7, "B3LYP-D4_zero_point_energy_kJ_per_mol": 698.6, "symmetry_number": 10, "searched": {"relaxations by the learned potential": 220, "constitutions ranked by DFT": 8, "forms that DFT began to relax": 9}, "other_forms": [{"form": "[Mn(C₃H₄N₂)₂(H₂O)₄]²⁺", "spin": "sextet", "shape": "octahedral", "donors": {"ring N of C₃H₄N₂": 2, "H₂O": 4}, "the_ligands'_movable_protons_are_on": {"ring N": 2}, "free_energy_above_it_with_no_outer_waters_kJ_per_mol": {"ωB97M-V": -21.0, "PBE0-D3(BJ)": -24.5, "r²SCAN-D4": -18.9, "LC-ωPBE-D3(BJ)": -26.8}}, {"form": "[Mn(C₃H₄N₂)₂(H₂O)₃]²⁺", "spin": "sextet", "shape": "trigonal bipyramidal", "donors": {"ring N of C₃H₄N₂": 2, "H₂O": 3}, "the_ligands'_movable_protons_are_on": {"ring N": 2}, "free_energy_above_it_with_no_outer_waters_kJ_per_mol": {"ωB97M-V": -4.9, "PBE0-D3(BJ)": -13.8, "r²SCAN-D4": -5.0, "LC-ωPBE-D3(BJ)": -17.9}}], "B3LYP-D4_harmonic_wavenumbers_cm⁻¹": "27 29 40 47 57 68 78 93 105 108 115 119 122 126 132 136 145 151 157 173 177 194 211 228 229 231 237 252 266 310 331 343 353 361 436 442 464 473 511 616 616 658 659 718 719 782 783 890 891 923 924 932 934 953 954 1048 1049 1063 1064 1138 1141 1199 1199 1284 1287 1392 1392 1439 1439 1514 1516 1549 1555 1562 1563 1578 1582 1584 3254 3255 3266 3267 3279 3279 3531 3532 3750 3752 3757 3759 3763 3835 3836 3838 3840 3842", "B3LYP-D4_atoms_Å": "Mn 0.000 0.000 0.000; C 0.957 -2.072 -3.658; C 1.998 -2.627 -2.921; C 1.885 -2.043 -1.645; N 0.848 -1.195 -1.610; N 0.300 -1.229 -2.837; H 0.640 -2.214 -4.690; H 2.735 -3.350 -3.261; H 2.496 -2.194 -0.757; C -2.731 1.720 2.857; C -1.693 2.608 3.124; C -0.647 2.202 2.274; N -1.023 1.145 1.543; N -2.286 0.870 1.911; H -3.736 1.633 3.264; H -1.695 3.431 3.834; H 0.351 2.620 2.156; O -2.004 -1.307 0.075; O 2.066 0.309 0.981; O 0.272 -1.858 1.483; O -1.436 0.767 -1.751; O 0.808 2.067 -0.883; H -0.511 -0.637 -3.026; H -2.765 0.084 1.467; H -2.411 -1.576 -0.763; H -1.728 -2.128 0.513; H 2.520 -0.501 1.264; H 2.716 0.794 0.448; H 0.489 -1.598 2.393; H 0.983 -2.465 1.223; H -1.171 1.692 -1.882; H -2.389 0.787 -1.573; H 1.046 2.718 -0.204; H 1.605 1.975 -1.430", "its_clusters_with_outer_waters": [{"its_form_in_this_cluster": {"form": "[Mn(C₃H₄N₂)₂(H₂O)₄]²⁺", "spin": "sextet", "shape": "octahedral", "donors": {"ring N of C₃H₄N₂": 2, "H₂O": 4}, "the_ligands'_movable_protons_are_on": {"ring N": 2}}, "hydrogen_bonds_given_to_the_outer_waters": 10, "hydrogen_bonds_taken_from_them": 3, "ωB97M-V_charge_on_them_e": 0.44, "B3LYP-D4_bonds_to_the_centre_Å": {"ring N of C₃H₄N₂": [2.226, 2.246], "H₂O": [2.213, 2.234, 2.236, 2.264]}, "ωB97M-V_chemical_potential_less_that_with_no_outer_waters_kJ_per_mol": -22.7}], "the_first_cluster's_B3LYP-D4_atoms_Å": "Mn 0.000 0.000 0.000; C 1.840 -1.198 -3.824; C 2.635 -1.991 -3.005; C 2.166 -1.736 -1.701; N 1.160 -0.854 -1.724; N 0.982 -0.538 -3.019; H 1.821 -1.055 -4.903; H 3.439 -2.656 -3.307; H 2.510 -2.146 -0.755; C -2.793 1.338 3.102; C -1.651 1.304 3.897; C -0.612 0.969 3.008; N -1.088 0.806 1.767; N -2.412 1.035 1.845; H -3.833 1.557 3.335; H -1.581 1.500 4.964; H 0.449 0.831 3.207; O -1.897 -0.769 -0.842; O 1.892 0.864 0.822; O 0.304 -1.983 1.048; O -1.635 1.181 -3.421; O -0.210 1.875 -1.196; H 0.237 0.102 -3.300; H -3.011 0.980 1.005; H -2.621 -0.096 -0.872; H -2.268 -1.480 -0.256; H 2.480 0.136 1.128; H 2.334 1.333 0.079; H -0.296 -2.071 1.825; H 0.056 -2.730 0.449; H -1.135 1.445 -2.610; H -2.045 0.332 -3.190; H -0.776 2.605 -0.828; H 0.698 2.229 -1.354; O -1.577 -2.252 3.071; H -1.736 -1.458 3.608; H -1.499 -2.979 3.709; O -4.049 0.832 -0.474; H -4.614 0.044 -0.661; H -4.148 1.480 -1.205; O -5.160 -1.670 -0.785; H -4.923 -1.945 -1.703; H -4.480 -2.099 -0.227; O 2.951 -1.503 1.746; H 3.057 -1.542 2.709; H 2.034 -1.820 1.573; O -4.373 -2.477 -3.338; H -3.392 -2.538 -3.264; H -4.531 -1.796 -4.009; O -0.695 -3.938 -0.607; H -0.339 -4.829 -0.736; H -0.922 -3.596 -1.504; O 2.475 2.335 -1.432; H 2.849 1.886 -2.206; H 2.935 3.209 -1.375; O -3.684 2.766 -2.402; H -3.029 2.276 -2.954; H -4.246 3.264 -3.014; O -1.637 -2.591 -2.840; H -1.029 -2.359 -3.558; H -1.666 -1.804 -2.243; O -2.921 -2.787 0.669; H -2.269 -3.417 0.294; H -2.585 -2.596 1.572; O -1.985 3.745 -0.427; H -2.673 3.497 -1.087; H -2.385 3.566 0.437; O 3.730 4.758 -1.257; H 3.173 5.446 -0.859; H 4.515 4.723 -0.687"}], "run_times": ["a search by a learned potential (OrbMol-v2, with a cheap continuum), with single points by B3LYP-D4 in C-PCM water in PySCF, 3 runs (3 to 28 atoms): 18 to 483 s each on 8 vCPUs (AMD EPYC, Intel Xeon).", "relaxation of the likeliest forms by B3LYP-D4 in C-PCM water, in PySCF, 2 runs (28 to 34 atoms): 1,030 to 1,922 s each on 16 vCPUs (AMD EPYC).", "a search by a learned potential (OrbMol-v2, with a cheap continuum), with single points and forces by B3LYP-D4 in C-PCM water in PySCF, 2 runs (28 atoms): 480 to 985 s each on 8 vCPUs (AMD EPYC, Intel Xeon).", "relaxation of the likeliest forms by B3LYP-D4 in C-PCM water, in PySCF (22 atoms): 198 s on 8 vCPUs (Intel Xeon).", "relaxation of the likeliest forms by B3LYP-D4 in C-PCM water, in PySCF, 2 runs (3 to 9 atoms): 17 to 26 s each on 4 vCPUs (AMD EPYC).", "vibrations by B3LYP-D4 in C-PCM water, in PySCF, 2 runs (3 to 9 atoms): 5 to 80 s each on 4 vCPUs (AMD EPYC, Intel Xeon).", "def2-TZVPD single points in PySCF, in four functionals in SMD water, and in ωB97M-V also in C-PCM and a vacuum, 6 runs (3 to 28 atoms): 11 to 1,258 s each on 4 vCPUs (AMD EPYC, Intel Xeon).", "vibrations by B3LYP-D4 in C-PCM water, in PySCF, 3 runs (22 to 28 atoms): 532 to 1,201 s each on 16 vCPUs (AMD EPYC, Intel Xeon).", "a search of outer waters by a learned potential (OrbMol-v2, with a cheap continuum), 6 runs (45 to 70 atoms): 779 to 1,623 s each on 32 vCPUs (AMD EPYC, Intel Xeon).", "relaxation with outer waters by B3LYP-D4 in C-PCM water, in PySCF, 3 runs (61 to 70 atoms): 1,197 to 2,914 s each on 32 vCPUs (AMD EPYC, Intel Xeon).", "vibrations with outer waters by B3LYP-D4 in C-PCM water, in PySCF, 15 runs (45 to 70 atoms): 1,292 to 3,947 s each on 32 vCPUs (AMD EPYC, Intel Xeon).", "def2-TZVPD single points in PySCF, in three functionals in SMD water, 2 runs (61 to 67 atoms): 1,044 to 1,925 s each on 32 vCPUs (AMD EPYC).", "relaxation with outer waters by B3LYP-D4 in C-PCM water, in PySCF, 3 runs (45 atoms): 387 to 581 s each on 16 vCPUs (AMD EPYC).", "def2-TZVPD single points in PySCF, in three functionals in SMD water, 3 runs (45 atoms): 629 to 768 s each on 16 vCPUs (AMD EPYC).", "a search by a learned potential (OrbMol-v2, with a cheap continuum), with single points and forces by B3LYP-D4 in C-PCM water in PySCF (34 atoms): 822 s on 16 vCPUs (AMD EPYC).", "def2-TZVPD single points in PySCF, in four functionals in SMD water, and in ωB97M-V also in C-PCM and a vacuum, 4 runs (28 to 34 atoms): 1,102 to 1,807 s each on 8 vCPUs (AMD EPYC).", "vibrations by B3LYP-D4 in C-PCM water, in PySCF, 3 runs (28 to 34 atoms): 989 to 1,100 s each on 32 vCPUs (AMD EPYC, Intel Xeon).", "def2-TZVPD single points in PySCF, in three functionals in SMD water (70 atoms): 1,653 s on 60 vCPUs (AMD EPYC)."]}